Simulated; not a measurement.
{"formula": "Ca3ZrRh4", "space_group": "P4/mmm", "property": "electric field gradients and quadrupole couplings", "method": {"name": "r²SCAN", "program": "dft", "known_error": "In our tests on 74 crystals, 83 quadrupole couplings of various elements lay typically 10% from the measured ones, and within 25% four times in five, though small ones can be far off."}, "notes": ["The gradients are for atoms at rest. Vzz is the tensor's principal value of largest size. A coupling is the size of eQVzz/h, for the isotope's tabulated quadrupole moment Q (Stone, IAEA, INDC(NDS)-0833, 2021). A site's number counts its element's sites in the structure's order."], "caution": "Some of these results are doubtful; see the notes after them.", "values": {"sites": {"Ca1": {"Vzz_1e21_V_per_m2": -0.61, "asymmetry": 0.0, "Vzz_axis": "along c", "isotope": "43Ca", "quadrupole_coupling_size_MHz": 0.599, "highest_NQR_line_MHz": 0.128}, "Ca2": {"Vzz_1e21_V_per_m2": -0.79, "asymmetry": 0.0, "Vzz_axis": "along c", "isotope": "43Ca", "quadrupole_coupling_size_MHz": 0.779, "highest_NQR_line_MHz": 0.167}, "Zr": {"Vzz_1e21_V_per_m2": 2.85, "asymmetry": 0.0, "isotope": "91Zr", "quadrupole_coupling_size_MHz": 12.1, "highest_NQR_line_MHz": 3.63}, "Rh1": {"Vzz_1e21_V_per_m2": 2.04, "asymmetry": 0.0}, "Rh2": {"Vzz_1e21_V_per_m2": -3.07, "asymmetry": 0.0}}}, "structure": {"cell": {"a": 3.323, "c": 13.844}, "sites": [["Ca", "1a", 0, 0, 0], ["Ca", "2g", 0, 0, 0.2499], ["Zr", "1b", 0, 0, 0.5], ["Rh", "2h", 0.5, 0.5, 0.1266], ["Rh", "2h", 0.5, 0.5, 0.3933]], "relaxed_in": "r²SCAN", "starting_structure": "a calculated one from the Alexandria database"}, "ground_state": {"method": "r²SCAN", "program": "dft", "energy_above_hull_meV_per_atom": 59, "magnetic_order": "none"}, "notes_on_the_results": {"notes": ["At Zr, Rh1 and Rh2, a coarser mesh of k-points may change the gradient by up to a quarter, or by 0.04 × 10²¹ V/m² where it is small."]}, "run_times": {"this_property": ["r²SCAN single point with electric field gradients (8 atoms, 2,592 k-points): 18 s on 16 vCPUs (AMD EPYC).", "r²SCAN single point with electric field gradients (8 atoms, 1,176 k-points): 26 s on 4 vCPUs (Intel Xeon).", "Together these used 6.5 vCPU-minutes."]}}